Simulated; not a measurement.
{"formula": "ScNiAuZn", "space_group": "F-43m", "property": "relaxed structure and formation energy", "method": {"name": "r²SCAN", "program": "our DFT code", "known_error": "On alloys and other crystals with few anions or none in our tests, it missed measured formation enthalpies by 0.05 eV per atom and volumes by 1.5% on average. Its competing phases and elements may have used any of our builds. Put on one zero, their energies agreed within 0.13 meV per atom in nine of ten, but about one magnetic run in fifty ended in another state."}, "notes": ["A learned potential took the relaxation's first steps, and DFT finished it. No distortion of lower symmetry was looked for, except any that an order of spins or orbitals brings, so the crystal may be unstable against one.", "The values with spin–orbit coupling rest on a further run, with no atom moved. All the others leave it out. In our tests on six compounds, our DFT code and VASP differed by 0.01 eV per atom on average in the coupling's effect on the formation energy.", "The hull is built from a list of measured and predicted phases of these elements, in the same method. Most of those were relaxed by a learned potential and then loosely by DFT, which in a few left the potential's cell as it was.", "In our tests the cohesive energies of 22 transition metals missed by 0.4 eV per atom on average, and a compound carries its elements' errors in proportion.", "The states at the Fermi level are averaged over about 0.1 eV.", "The formation energy is relative to hcp Sc (ferromagnetic in r²SCAN, unlike the real metal; the moments lower that metal by about 40 meV per Sc atom), ferromagnetic fcc Ni, fcc Au and hcp Zn.", "Our list of phases has no other structure of this formula, so none was compared."], "values": {"formation_energy_eV_per_atom": -0.465, "energy_above_hull_meV_per_atom": 116, "cohesive_energy_eV_per_atom": 3.86, "band_gap_eV": 0.0, "states_at_fermi_level_per_eV_per_atom": 0.5, "unenhanced_sommerfeld_coefficient_mJ_per_K2_per_mol_of_atoms": 1.18, "density_g_per_cm3": 9.83, "volume_Å3_per_atom": 15.45, "magnetic_order": "none", "formation_energy_with_spin_orbit_eV_per_atom": -0.482, "band_gap_with_spin_orbit_eV": 0.0, "states_at_fermi_level_with_spin_orbit_per_eV_per_atom": 0.5, "dimensions_of_bonding": 3, "is_polar": false, "nearest_neighbours_Å": {"Ni–Zn": 2.72, "Sc–Au": 2.72, "Sc–Ni": 2.72}, "neighbours": {"Sc": "4 Ni at 2.72 Å, 4 Au at 2.72 Å and 6 Zn at 3.14 Å", "Ni": "4 Zn at 2.72 Å, 4 Sc at 2.72 Å and 6 Au at 3.14 Å", "Au": "4 Sc at 2.72 Å, 4 Zn at 2.72 Å and 6 Ni at 3.14 Å", "Zn": "4 Ni at 2.72 Å, 4 Au at 2.72 Å and 6 Sc at 3.14 Å"}, "lowest_mixture_of_other_formulas": [{"formula": "ScNi2Zn3", "space_group": "Imm2", "share_of_atoms": 0.429, "formation_energy_eV_per_atom": -0.379, "structure_is_from": "our own calculations"}, {"formula": "ScAu2", "space_group": "I4/mmm", "share_of_atoms": 0.375, "formation_energy_eV_per_atom": -0.874, "structure_is_from": "the Materials Project"}, {"formula": "Sc3Ni6Zn2", "space_group": "Im-3m", "share_of_atoms": 0.196, "formation_energy_eV_per_atom": -0.463, "structure_is_from": "Alexandria"}], "energy_above_that_mixture_meV_per_atom": 116}, "structure": {"cell": {"a": 6.276}, "sites": [["Sc", "4a", 0, 0, 0], ["Ni", "4c", 0.25, 0.25, 0.25], ["Au", "4d", 0.75, 0.75, 0.75], ["Zn", "4b", 0.5, 0.5, 0.5]], "relaxed_in": "r²SCAN", "before_relaxation": {"source": "a calculated one from the Alexandria database", "space_group": "F-43m", "cell": {"a": 6.347}, "sites": [["Sc", "4a", 0, 0, 0], ["Ni", "4c", 0.25, 0.25, 0.25], ["Au", "4d", 0.75, 0.75, 0.75], ["Zn", "4b", 0.5, 0.5, 0.5]]}}, "notes_on_the_results": {"notes": ["No lower state came from starting with parallel or opposed spins."]}, "run_times": {"relaxation_and_ground_state": ["The learned potential PET-OMat, first guess at the structure, which DFT may not use (4 atoms): 9 s on 4 vCPUs (Intel Xeon).", "Our DFT code, r²SCAN single point, 7 runs: from 5 s (4 atoms, 5×5×5 k-mesh, spin-polarised) to 20 s (8 atoms, 256 k-points, spin-polarised, light settings) on 4 vCPUs (AMD EPYC), summing to 63 s.", "Our DFT code, r²SCAN relaxation, 2 runs (4 atoms): 9 s (9×9×9 k-mesh, 5 steps) and 15 s (15×15×15 k-mesh, 4 steps) on 4 vCPUs (AMD EPYC).", "Our DFT code, r²SCAN single point with band energies (4 atoms, 9×9×9 k-mesh, bands at 132 k-points): 9 s on 4 vCPUs (AMD EPYC).", "Our DFT code, r²SCAN single point with density of states (4 atoms, 13×13×13 k-mesh): 8 s on 4 vCPUs (AMD EPYC).", "Our DFT code, r²SCAN+SOC single point with density of states (4 atoms, 13×13×13 k-mesh): 9 s on 16 vCPUs (AMD EPYC).", "Together these used 9.9 vCPU-minutes."]}}